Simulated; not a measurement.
{"material": "amorphous Al₅₆Ca₂₃La₂₁ oxide", "family": "silicate glasses and oxynitrides", "design": {"base": "Al", "second": "La", "second_percent": 21, "third": "Ca", "third_percent": 23, "fourth": null, "fourth_percent": 0, "nitrogen": 0}, "nominal_atomic_percent": {"Al": 23.48, "Ca": 9.64, "La": 8.81, "O": 58.07}, "method": "The learned potential PET-MAD-S 1.6 cooled 6 melts of about 99 atoms (starting temperature 3700 to 4200 K) at 81 to 92 K/ps, with its pressure corrected to DFT's, to 45% of their starting temperature, and then to 300 K in a few ps. r²SCAN+rVV10 then relaxed each glass's atoms and volume at 0 K. Springs kept the hot anions from pairing. So fast a quench leaves more disorder than a real glass has, and the composition may really crystallise or unmix. VASP then calculated the cells in r²SCAN+rVV10 at one k-point, without spin. A cell counts as relaxed if no force is over 0.15 eV/Å. A learned potential proposes how the ions follow a strain or a field, and directions in which it slides are pinned. That can leave one cell's modulus a fifth too high. The moduli are Voigt's averages, an upper bound. Neighbours are counted within 1.32 times the cation's usual distance to its three nearest anions, and their means are over the cations. The mean bond length averages each kind of bond's median. The formation energy is from the elements' crystals and molecules, whose runs had their own cutoff and k-meshes, with no correction. The electrons' responses are plain r²SCAN's. The spectrum is of independent electrons on a finer mesh, with the empty bands raised by HSE06's shift. Tauc's line is fitted where α is 30,000 to 200,000 per cm, and no gap is given where it ends well below the cells' lowest transitions. The index is at 633 nm, from ε∞ in a finite field, with that spectrum's dispersion.", "check_against_measurements": {"summary": "Against measurements on dense films and bulk glasses of oxides and oxynitrides, this method's mean error, and its root-mean-square error in a change, were: density 1% low and 5% (45 cases); Young's modulus 18% low and 21% (29 cases); index 1% high and 3% (34 cases); dielectric constant κ 3% low and 37% (76 cases); Tauc gap 13% low and 23% (31 cases, and 1 with no value). Over amorphous materials of all sorts, they were 1% high and 2% for 50 bond lengths, and 1% high and 13% for 53 coordination numbers. No formation energy or thermal conductivity was compared.", "properties": {"density": {"bar": "met", "least_change_taken_as_resolved": "12%"}, "Young's modulus": {"bar": "missed, with an error in a change of 21% (23% among films), against a bar of 11% and 64% for predicting no change", "least_change_taken_as_resolved": "26%"}, "refractive index": {"bar": "missed, with an error in a change of 4.1% among films, against a bar of 3.5% and 19% for predicting no change", "least_change_taken_as_resolved": "7%"}, "dielectric constant κ": {"bar": "missed, with an error in a change of 37% (45% among films), against a bar of 15% and 90% for predicting no change", "least_change_taken_as_resolved": "45%"}, "Tauc gap": {"bar": "missed, with an error in a change of 23%, against a bar of 9% and 39% for predicting no change", "least_change_taken_as_resolved": "26%"}, "mean bond length": {"bar": "missed, with an error in a change of 2.7% among films, against a bar of 2% and 22% for predicting no change", "least_change_taken_as_resolved": "4%"}, "mean coordination number": {"bar": "missed, with an error in a change of 13% (15% among films), against a bar of 10% and 69% for predicting no change", "least_change_taken_as_resolved": "17%"}}}, "density_g_per_cm3": {"mean": 3.843, "standard_error": 0.051, "cells": 6}, "youngs_modulus_gpa": {"mean": 91.296, "standard_error": 2.587, "cells": 6}, "refractive_index": {"mean": 1.772, "standard_error": 0.011, "cells": 4}, "static_dielectric_constant": {"mean": 12.596, "standard_error": 0.284, "cells": 4}, "tauc_gap_ev": {"mean": 5.764, "standard_error": 0.077, "cells": 4}, "mean_coordination": {"mean": 5.068, "standard_error": 0.047, "cells": 6}, "mean_bond_length_angstrom": {"mean": 2.139, "standard_error": 0.006, "cells": 6}, "formation_energy_ev_per_atom": {"mean": -3.369, "standard_error": 0.008, "cells": 6}, "reuss_lower_bound_on_youngs_modulus_gpa": 83.895, "neighbours": {"Al": {"O": {"number": 4.1, "median_distance_angstrom": 1.769}}, "Ca": {"O": {"number": 5.828, "median_distance_angstrom": 2.385}}, "La": {"O": {"number": 6.827, "median_distance_angstrom": 2.503}}, "O": {"Al": {"number": 1.659, "median_distance_angstrom": 1.769}, "Ca": {"number": 0.977, "median_distance_angstrom": 2.385}, "La": {"number": 1.026, "median_distance_angstrom": 2.503}}}, "spectrum": {"note": "Near and below the gap it includes the defect states that so fast a quench leaves.", "photon_energy_ev": [4.8, 5.3, 5.8, 6.3, 6.8, 7.3, 7.8, 8.3, 8.8], "epsilon_2": [0.0, 0.016, 0.06, 0.224, 0.608, 1.411, 2.049, 2.459, 2.896]}, "notes_on_the_results": {"remarks": ["HSE06's highest filled and lowest empty levels at Γ, which may be a defect's, lie 5.11, 5.03, 5.07, 5.05 eV apart in the cells. It puts the six levels on each side of the gap 1.26 eV further apart, on average, than r²SCAN does.", "Tauc's line is fitted to the cells' mean r²SCAN spectrum of independent electrons, raised by that much, where α is 30,000 to 200,000 cm⁻¹. α first reaches 10,000 cm⁻¹ at 5.85 eV and 100,000 cm⁻¹ at 6.85 eV.", "The cells' own indices are 1.781, 1.784, 1.738, 1.786, and those cells' mean density is 3.824 g/cm³."]}, "run_times": ["melt and quench on the learned potential PET-MAD-S 1.6 (with VASP's single points, to correct its pressure), 6 runs (98 to 100 atoms): 5,790 to 6,919 s each on 4 vCPUs (AMD EPYC).", "r²SCAN+rVV10 relaxation in VASP, 6 runs (98 to 100 atoms): 351 to 1,013 s each on 16 vCPUs (AMD EPYC, Intel Xeon).", "r²SCAN response to a field in VASP, 4 runs (98 to 100 atoms): 1,878 to 2,423 s each on 16 vCPUs (AMD EPYC, Intel Xeon).", "r²SCAN+rVV10 force constants in VASP, 4 runs (98 to 100 atoms): 432 to 1,011 s each on 16 vCPUs (AMD EPYC).", "r²SCAN+rVV10 elastic constants in VASP, 6 runs (98 to 100 atoms): 1,017 to 1,258 s each on 16 vCPUs (AMD EPYC, Intel Xeon).", "HSE06 levels in VASP, 4 runs (98 to 100 atoms): 153 to 319 s each on 16 vCPUs (Intel Xeon).", "r²SCAN optical spectrum in VASP, 4 runs (98 to 100 atoms): 769 to 1,324 s each on 16 vCPUs (AMD EPYC)."]}